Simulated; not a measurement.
{"formula": "Sc4RuZnGa2", "space_group": "R-3m", "property": "electric field gradients and quadrupole couplings", "method": {"name": "r²SCAN", "program": "dft", "known_error": "In our tests on 74 crystals, 83 quadrupole couplings of various elements lay typically 10% from the measured ones, and within 25% four times in five, though small ones can be far off."}, "notes": ["The gradients are for atoms at rest. Vzz is the tensor's principal value of largest size. A coupling is the size of eQVzz/h, for the isotope's tabulated quadrupole moment Q (Stone, IAEA, INDC(NDS)-0833, 2021). A site's number counts its element's sites in the structure's order."], "caution": "Some of these results are doubtful; see the notes after them.", "structure": {"cell": {"a": 4.662, "c": 22.783}, "sites": [["Sc", "6c", 0, 0, 0.1222], ["Sc", "6c", 0, 0, 0.373], ["Ru", "3a", 0, 0, 0], ["Zn", "3b", 0, 0, 0.5], ["Ga", "6c", 0, 0, 0.2494]], "relaxed_in": "r²SCAN", "starting_structure": "a calculated one from the Alexandria database"}, "values": {"sites": {"Sc1": {"Vzz_1e21_V_per_m2": -1.2, "asymmetry": 0.0, "isotope": "45Sc", "quadrupole_coupling_size_MHz": 6.38, "highest_NQR_line_MHz": 1.37}, "Sc2": {"Vzz_1e21_V_per_m2": 1.42, "asymmetry": 0.0, "isotope": "45Sc", "quadrupole_coupling_size_MHz": 7.57, "highest_NQR_line_MHz": 1.62}, "Ru": {"Vzz_1e21_V_per_m2": 1.71, "asymmetry": 0.0, "isotope": "101Ru", "quadrupole_coupling_size_MHz": 19.0, "highest_NQR_line_MHz": 5.7}, "Zn": {"Vzz_1e21_V_per_m2": -1.6, "asymmetry": 0.0, "isotope": "67Zn", "quadrupole_coupling_size_MHz": 4.72, "highest_NQR_line_MHz": 1.42}, "Ga": {"Vzz_1e21_V_per_m2": 0.94, "asymmetry": 0.0, "Vzz_axis": "along c (towards a neighbouring Sc)", "isotope": "69Ga", "quadrupole_coupling_size_MHz": 3.89, "highest_NQR_line_MHz": 1.95}}}, "ground_state": {"method": "r²SCAN", "program": "dft", "energy_above_hull_meV_per_atom": 7, "magnetic_order": "none"}, "notes_on_the_results": {"notes": ["By Löwdin's projections, Ga's p orbital along the axis of Vzz holds 0.97 electrons, and the two across it 0.99 each on average. These counts move charge from anions to cations, so they compare only between sites with like neighbours, and to about 0.03 electron. In our tests an imbalance of under 0.2 electron followed the gradient poorly.", "At Sc1, Sc2, Ru and Zn, a coarser mesh of k-points may change the gradient by up to a quarter, or by 0.04 × 10²¹ V/m² where it is small."]}, "run_times": {"this_property": ["r²SCAN single point with electric field gradients (8 atoms, 2,916 k-points): 17 s on 16 vCPUs (AMD EPYC).", "r²SCAN single point with electric field gradients (8 atoms, 1,372 k-points): 28 s on 4 vCPUs (AMD EPYC).", "r²SCAN single point (8 atoms, 784 k-points): 17 s on 4 vCPUs (AMD EPYC).", "Together these used 7.5 vCPU-minutes."]}}